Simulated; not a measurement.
{"formula": "C13H12N2O5", "space_group": "P-1", "property": "orbital make-up of the electronic states", "method": {"name": "r²SCAN+rVV10, with Löwdin's projections of the states", "program": "our DFT code", "known_error": "In our tests on 61 crystals, our DFT code and VASP agreed within 0.05 eV on a centre and 1 point on a share nine times in ten, but another choice of orbitals often changes a share by 10 to 60% of itself, and typically moves a centre by 0.1 eV, or by 0.3 for an early metal's d and 0.7 for a metal's p."}, "notes": ["Our DFT code projects the states on free atoms' orbitals, made orthogonal by Löwdin's method, and our own script averages over energy, so counts and shares are approximate.", "A shell's centre is the mean energy of the middle 80% of its filled states, over all its element's atoms, and its marks are the means around their 10% and 90% points. Its count includes its share of the bonds, so a formally empty shell has one too.", "Energies are from the valence-band top, and states are counted down to −12 eV. A shell may have gaps between its marks, so its centre is a mean and needn't be a level. Weight in a distant band can pull a mark far out, and the centre too.", "The shares of the highest filled and the lowest empty state are means over any states that are degenerate with them. Those within 0.3 eV can differ, since a flatter band nearby can outweigh that state.", "The rest of the states lies in shells that aren't named, such as most elements' outer s, or in no orbital, as between the atoms."], "caution": "Some of these results are doubtful; see the notes after them.", "values": {"filled_shells": {"C 2p": {"electrons_per_atom": 2.6, "centre_eV": -5.24, "lower_mark_eV": -9.4, "upper_mark_eV": -1.7}, "H 1s": {"electrons_per_atom": 0.7, "centre_eV": -5.43, "lower_mark_eV": -9.7, "upper_mark_eV": -2.9}, "O 2p": {"electrons_per_atom": 4.4, "centre_eV": -4.28, "lower_mark_eV": -8.6, "upper_mark_eV": -1.6}, "N 2p": {"electrons_per_atom": 2.5, "centre_eV": -6.88, "lower_mark_eV": -10.1, "upper_mark_eV": -1.2}}, "shares_within_0.3_eV_of_the_valence_band_top_percent": {"C 2p": 60, "N 2p": 23, "O 2p": 13, "H 1s": 3, "the rest": 1}, "shares_within_0.3_eV_of_the_conduction_band_bottom_percent": {"C 2p": 71, "O 2p": 23, "N 2p": 3, "H 1s": 1, "the rest": 2}, "shares_of_the_highest_filled_state_percent": {"C 2p": 61, "N 2p": 23, "O 2p": 12, "H 1s": 3, "the rest": 1}, "shares_of_the_lowest_empty_state_percent": {"C 2p": 74, "O 2p": 21, "N 2p": 2, "H 1s": 1, "the rest": 2}}, "structure": {"cell": {"a": 8.349, "b": 8.629, "c": 9.584, "alpha": 69.33, "beta": 80.78, "gamma": 63.74}, "sites": [["C", "2i", 0.0026, 0.0055, 0.2391], ["C", "2i", 0.021, 0.1162, 0.2993], ["C", "2i", 0.0217, 0.7855, 0.1476], ["C", "2i", 0.0949, 0.6313, 0.1041], ["C", "2i", 0.1261, 0.8422, 0.2037], ["C", "2i", 0.1819, 0.9581, 0.8034], ["C", "2i", 0.1871, 0.1104, 0.3411], ["C", "2i", 0.2425, 0.3844, 0.5224], ["C", "2i", 0.2794, 0.5299, 0.1171], ["C", "2i", 0.3007, 0.1117, 0.9077], ["C", "2i", 0.3101, 0.7374, 0.2163], ["C", "2i", 0.3088, 0.219, 0.4734], ["C", "2i", 0.3852, 0.5818, 0.1729], ["H", "2i", 0.0116, 0.5909, 0.062], ["H", "2i", 0.1495, 0.3789, 0.6159], ["H", "2i", 0.176, 0.5087, 0.4314], ["H", "2i", 0.285, 0.094, 0.027], ["H", "2i", 0.3017, 0.2448, 0.8471], ["H", "2i", 0.3423, 0.4079, 0.0841], ["H", "2i", 0.3562, 0.3929, 0.5564], ["H", "2i", 0.3748, 0.0923, 0.5629], ["H", "2i", 0.3924, 0.777, 0.26], ["H", "2i", 0.3999, 0.2247, 0.3784], ["H", "2i", 0.4254, 0.0054, 0.8871], ["H", "2i", 0.5274, 0.4988, 0.1837], ["O", "2i", 0.1533, 0.2114, 0.4286], ["O", "2i", 0.1725, 0.5808, 0.7717], ["O", "2i", 0.2256, 0.7559, 0.5612], ["O", "2i", 0.3234, 0.8322, 0.7946], ["O", "2i", 0.3338, 0.0262, 0.2972], ["N", "2i", 0.1412, 0.7287, 0.6759], ["N", "2i", 0.158, 0.0961, 0.8544]], "relaxed_in": "r²SCAN+rVV10", "starting_structure": "a measured one from the Crystallography Open Database"}, "ground_state": {"method": "r²SCAN+rVV10", "program": "our DFT code", "energy_above_hull_meV_per_atom": 333, "magnetic_order": "none"}, "notes_on_the_results": {"notes": ["What a shell has below the lowest energy that is counted, as in the 2s bands of N, O and F, is left out, so its count can be short. That limit may run through a band here, so the marks and centres of N 2p may depend on it.", "The remaining notes are on the crystal's structure and ground state.", "Its volume ends 8% smaller than in the measured structure from which it began. The calculation leaves out thermal and zero-point expansion.", "In our tests on crystals of molecules, so narrow a gap in r²SCAN+rVV10 was typically 25 to 40% narrower than HSE06's, which may itself be too narrow."]}, "run_times": {"this_property": ["Our DFT code, r²SCAN+rVV10 single point with density of states (64 atoms, 48 k-points, 448-point k-mesh for the density of states): 3.8 min on 16 vCPUs (Intel Xeon)."]}}